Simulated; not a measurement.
{"formula": "ZnV2O4", "space_group": "P1", "property": "Bader charges", "method": {"name": "r²SCAN+U (U = 1 eV on V), with Bader's analysis of the density", "program": "our DFT code", "known_error": "In our tests on over 100 crystals, our DFT code's and VASP's mean charges of an element differed by 0.01 e in the median, and by about 0.3 e at most, in perchlorates, where our DFT code's match a calculation with all the electrons."}, "notes": ["A Bader charge is not an oxidation state: in a salt it's usually smaller, and in an alloy it also counts how the atoms share the space.", "Our own script averages the atoms' charges, and gives any maximum of the density on a bond between two like atoms of a non-metal or metalloid to those atoms.", "The remaining notes are on the crystal's structure and ground state.", "In our tests on oxides, the gap in r²SCAN with a U missed measured ones by 0.5 eV on average, and was about as often too wide as too narrow.", "r²SCAN+U can choose the wrong magnetic order, or give one to a crystal that really has none.", "With a U, an order of the d orbitals can distort a crystal far more than it really does."], "caution": "The crystal's structure or ground state is in some doubt; see the notes after the results.", "values": {"mean_charges_e": {"Zn": 1.34, "V": 1.93, "O": -1.3}, "mean_basin_volumes_Å3": {"Zn": 10.0, "V": 8.1, "O": 12.2}}, "structure": {"cell": {"a": 5.942, "b": 5.944, "c": 14.647, "alpha": 89.84, "beta": 89.7, "gamma": 60.16}, "sites": [["Zn", "1a", 0, 0, 0], ["Zn", "1a", 0.0006, 0.0002, 0.2462], ["Zn", "1a", 0.0125, 0.9934, 0.6232], ["Zn", "1a", 0.3433, 0.3286, 0.5808], ["Zn", "1a", 0.6695, 0.6646, 0.2886], ["Zn", "1a", 0.6709, 0.6652, 0.9171], ["V", "1a", 0.175, 0.6614, 0.7917], ["V", "1a", 0.1756, 0.1628, 0.7919], ["V", "1a", 0.3334, 0.3351, 0.9581], ["V", "1a", 0.338, 0.8296, 0.458], ["V", "1a", 0.3387, 0.3289, 0.3338], ["V", "1a", 0.4988, 0.5001, 0.1235], ["V", "1a", 0.4996, 0.9963, 0.1242], ["V", "1a", 0.6715, 0.1642, 0.7918], ["V", "1a", 0.6764, 0.6598, 0.6666], ["V", "1a", 0.8428, 0.3243, 0.4576], ["V", "1a", 0.8432, 0.8306, 0.4572], ["V", "1a", 0.9964, 0.4994, 0.1247], ["O", "1a", 0.0018, 0.0053, 0.8641], ["O", "1a", 0.0041, 0.9918, 0.3815], ["O", "1a", 0.0318, 0.4917, 0.8716], ["O", "1a", 0.166, 0.153, 0.5314], ["O", "1a", 0.1704, 0.6835, 0.5354], ["O", "1a", 0.1722, 0.6378, 0.0416], ["O", "1a", 0.1784, 0.179, 0.0465], ["O", "1a", 0.331, 0.828, 0.7133], ["O", "1a", 0.3364, 0.3365, 0.2029], ["O", "1a", 0.3446, 0.3207, 0.7171], ["O", "1a", 0.3572, 0.819, 0.199], ["O", "1a", 0.4836, 0.0272, 0.873], ["O", "1a", 0.4964, 0.4827, 0.8676], ["O", "1a", 0.5101, 0.979, 0.378], ["O", "1a", 0.5152, 0.5004, 0.3818], ["O", "1a", 0.6351, 0.1802, 0.0434], ["O", "1a", 0.6611, 0.6602, 0.049], ["O", "1a", 0.6791, 0.6636, 0.5356], ["O", "1a", 0.7002, 0.1473, 0.5336], ["O", "1a", 0.8234, 0.8252, 0.1967], ["O", "1a", 0.8264, 0.3548, 0.2012], ["O", "1a", 0.8474, 0.8354, 0.7157], ["O", "1a", 0.8572, 0.3102, 0.7119], ["O", "1a", 0.9891, 0.5059, 0.3805]], "relaxed_in": "r²SCAN+U (U = 1 eV on V)", "starting_structure": "a calculated one from the Materials Project"}, "ground_state": {"method": "r²SCAN+U", "program": "our DFT code", "energy_above_hull_meV_per_atom": 49, "magnetic_order": "ferrimagnetic", "kind_of_order_is_decided_in_this_method": false}, "notes_on_the_results": {"notes": ["The remaining notes are on the crystal's structure and ground state.", "The crystal's relaxation began in space group P3m1 with 42 atoms in the primitive cell, and didn't keep that symmetry.", "The crystal lies 49 meV per atom above another structure of this formula, one from the Materials Project in space group I4_1/a.", "The magnetic order is undecided, since the lowest states are too close to rank with confidence."]}, "run_times": {"this_property": ["Our DFT code, r²SCAN+U single point with Bader charges (42 atoms, 120 k-points, spin-polarised): 8.6 min on 16 vCPUs (AMD EPYC)."]}}